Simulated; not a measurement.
{"formula": "Zr5In3", "space_group": "Fmmm", "property": "orbital make-up of the electronic states", "method": {"name": "r²SCAN, with Löwdin's projections of the states", "program": "our DFT code", "known_error": "In our tests on 61 crystals, our DFT code and VASP agreed within 0.05 eV on a centre and 1 point on a share nine times in ten, but another choice of orbitals often changes a share by 10 to 60% of itself, and typically moves a centre by 0.1 eV, or by 0.3 for an early metal's d and 0.7 for a metal's p."}, "notes": ["Our DFT code projects the states on free atoms' orbitals, made orthogonal by Löwdin's method, and our own script averages over energy, so counts and shares are approximate.", "A shell's centre is the mean energy of the middle 80% of its filled states, over all its element's atoms, and its marks are the means around their 10% and 90% points. Its count includes its share of the bonds, so a formally empty shell has one too.", "Energies are from the Fermi level, and states are counted down to −17 eV. A shell may have gaps between its marks, so its centre is a mean and needn't be a level. Weight in a distant band can pull a mark far out, and the centre too.", "Densities of states are of both spins, and are converged to about 5%, except beside narrow peaks and in dips. Those at the Fermi level are averaged over about 0.1 eV, so beside a steep edge they take in its tail.", "The rest of the states lies in shells that aren't named, such as most elements' outer s, or in no orbital, as between the atoms. Most metals' empty p shells aren't projected on, so their neighbours' counts and shares take in part of that weight.", "These states are calculated without spin–orbit coupling, which would split In 5p."], "caution": "The crystal's structure or ground state is in some doubt; see the notes after the results.", "structure": {"cell": {"a": 6.558, "b": 8.284, "c": 13.163}, "sites": [["Zr", "4a", 0, 0, 0], ["Zr", "16j", 0.25, 0.25, 0.1248], ["In", "4b", 0, 0, 0.5], ["In", "8i", 0, 0, 0.2442]], "relaxed_in": "r²SCAN", "starting_structure": "a calculated one from the Alexandria database"}, "values": {"filled_shells": {"Zr 4d": {"electrons_per_atom": 3.1, "centre_eV": -1.32, "lower_mark_eV": -3.9, "upper_mark_eV": -0.2}, "In 5s": {"electrons_per_atom": 1.1, "centre_eV": -5.95, "lower_mark_eV": -7.5, "upper_mark_eV": -3.2}, "In 5p": {"electrons_per_atom": 2.3, "centre_eV": -2.29, "lower_mark_eV": -5.2, "upper_mark_eV": -0.5}}, "states_at_the_fermi_level_per_eV_per_atom": 0.81, "mean_states_per_eV_per_atom_in_ranges_from_the_fermi_level": {"−1.5 to 0 eV": 1.0, "−0.3 to 0 eV": 1.09, "0 to 0.3 eV": 0.62, "0 to 1.5 eV": 0.69}, "shares_at_the_fermi_level_percent": {"Zr 4d": 81, "In 5p": 13, "In 5s": 1, "the rest": 5}, "states_at_the_fermi_level_per_eV_per_atom_of_its_element": {"Zr 4d": 1.05, "In 5s": 0.016, "In 5p": 0.28}}, "ground_state": {"method": "r²SCAN", "program": "our DFT code", "energy_above_hull_meV_per_atom": 66, "magnetic_order": "antiferromagnetic", "kind_of_order_is_decided_in_this_method": false}, "notes_on_the_results": {"notes": ["Within 1.5 eV of the Fermi level the density of states, per eV and atom and averaged over about 0.1 eV, is highest (1.24) at −0.30 eV. It stays above half of that from −1.93 to +0.13 eV, which reaches beyond those 1.5 eV. Within 1.5 eV of the Fermi level it is lowest (0.51) at +1.15 eV.", "The remaining notes are on the crystal's structure and ground state.", "The crystal lies 66 meV per atom above another structure of this formula, one built by analogy with a form of Zr₅Al₃, in space group I4/mcm.", "The magnetic order is undecided, since the lowest states are too close to rank with confidence. DFT often gives a metal weak moments that the real one lacks, so this one's may not be real."]}, "run_times": {"this_property": ["Our DFT code, r²SCAN single point with density of states (16 atoms, 168 k-points, 910-point k-mesh for the density of states, spin-polarised): 9.7 min on 16 vCPUs (Intel Xeon)."]}}